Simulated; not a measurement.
{"formula": "K2Sn2O3", "space_group": "R-3m", "property": "surface energy and band edges", "of": {"face": "(0 0 0 1)", "termination": "half a plane of K, with Sn at 1.31 Å beneath it as cut"}, "method": {"name": "r²SCAN on a slab, with HSE06 for the band edges that are marked so", "program": "dft", "known_error": "In our tests on ten faces, ionisation energies were on average 0.4 eV off in HSE06 and 0.8 in r²SCAN, and up to 1.1 and 1.7 too low (MgO), and seven faces' affinities 0.3 and 0.4 eV off on average, and up to 0.9 and 1.2; the surface energy is untested."}, "notes": ["The cut leaves half of one plane on each side, and a face that ends in a whole plane can have very different values.", "The cut breaks 9.6 K–O (2.94 Å) bonds per nm², for the two new faces together.", "The slab is bare and stoichiometric. A learned potential (PET-OMat) chose its cut and starting positions, from which r²SCAN relaxed it, with its middle held. A reconstruction may have been missed.", "The remaining notes are on the crystal's structure and ground state.", "The gap in r²SCAN is typically 20 to 30% too narrow, by our tests.", "With spin–orbit coupling a gap in r²SCAN is usually too narrow, so it needn't be nearer the real one than the gap without."], "caution": "The crystal's structure or ground state is in some doubt; see the notes after the results.", "values": {"surface_energy_J_per_m2": 0.29, "ionisation_energy_eV": 2.57, "electron_affinity_eV": 1.21, "ionisation_energy_hse06_eV": 2.75, "electron_affinity_hse06_eV": 1.02, "gap_at_face_eV": 1.36, "tensile_surface_stress_averaged_over_directions_N_per_m": 0.2, "outer_atoms_move_out_from_slab_middle_A": {"K": -0.15}}, "structure": {"cell": {"a": 6.014, "c": 14.265}, "sites": [["K", "3a", 0, 0, 0], ["K", "3b", 0, 0, 0.5], ["Sn", "6c", 0, 0, 0.2416], ["O", "9d", 0.5, 0, 0.5]], "relaxed_in": "r²SCAN", "starting_structure": "a measured one from the Crystallography Open Database", "slab": {"atoms": 70, "thickness_A": 23.8, "surface_cell": {"a": 6.01, "b": 10.42, "gamma": 90.0}}}, "ground_state": {"method": "r²SCAN", "program": "dft", "energy_above_hull_meV_per_atom": 5, "magnetic_order": "none"}, "notes_on_the_results": {"notes": ["The values leave out spin–orbit coupling, which takes the crystal's gap from 1.36 to 1.25 eV, and can move both band edges.", "The remaining notes are on the crystal's structure and ground state.", "The crystal lies 5 meV per atom above another structure of this formula, one from the Materials Project in space group I2_13."]}, "run_times": {"this_property": ["The learned potential PET-OMat, first guess at the structure, which DFT may not use (7 atoms): 12 s on 4 vCPUs (Intel Xeon).", "The learned potential PET-OMat, screening and relaxations of candidate slabs, 3 runs (at most 128 atoms): from 2.2 min (1 face) to 5.8 min (12 faces) on 16 vCPUs, summing to 11 min.", "r²SCAN relaxation in a fixed cell, 8 runs (cell with vacuum): from 20 s (42 atoms, 6 k-points, 5 steps) to 4.5 min (98 atoms, 8 k-points, 8 steps) on 16 vCPUs (Intel Xeon), summing to 13 min.", "r²SCAN single point, 15 runs: from 18 s (70 atoms, 3 k-points, cell with vacuum) to 3.7 min (49 atoms, 81 k-points, cell with vacuum) on 16 vCPUs (Intel Xeon), summing to 15 min.", "r²SCAN single point, 7 runs: from 9 s (7 atoms, 80 k-points) to 54 s (28 atoms, 9 k-points, cell with vacuum) on 4 vCPUs (Intel Xeon), summing to 3.3 min.", "r²SCAN single point with band energies, 4 runs (cell with vacuum): from 47 s (42 atoms, 25 k-points, bands at 22 k-points) to 6.0 min (84 atoms, 15 k-points, bands at 18 k-points) on 16 vCPUs (Intel Xeon), summing to 12 min.", "r²SCAN single point with band energies, 2 runs (7 atoms, bands at 1 k-point): 6 s (98 k-points) and 6 s (4×4×4 k-mesh) on 4 vCPUs (Intel Xeon).", "HSE06 single point with band energies (7 atoms, 98 k-points, bands at 1 k-point): 12 s on 16 vCPUs (AMD EPYC).", "HSE06 single point, 4 runs (cell with vacuum): from 65 s (42 atoms, 4 k-points) to 5.2 min (56 atoms, 6 k-points) on 16 vCPUs (Intel Xeon), summing to 11 min.", "Together these used 17 vCPU-hours.", "These runs were for 5 cuts of its faces together."]}}